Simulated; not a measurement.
{"property": "adsorption energy", "adsorbate": "O2", "adsorbate_name": "oxygen", "adsorbate_formula": "O2", "surface": "a free monolayer of WSe₂", "series": ["Adsorption of light diatomic gases on a free monolayer of WSe₂, changing the molecule", "Adsorption of oxidants on a free monolayer of WSe₂, changing the oxidant", "Adsorption of O2 on layered materials, changing the material"], "definition": "The energy of the slab with one adsorbate, less those of the relaxed clean slab and the free adsorbate, so that a negative one means binding. It has no zero-point, thermal or spin–orbit term.", "method": "Plane-wave PAW DFT, with a dipole correction and Gaussian smearing of 0.01 eV, extrapolated to none. r²SCAN+rVV10 relaxed the slabs at a cutoff of 570 eV with a shifted 2×2 mesh. rev-vdW-DF2, RPBE-D3, HSE06-D3 and ωB97M-V are self-consistent single points on those structures, at 510 eV (570 for ωB97M-V). D3 is the dftd3 library's, with zero damping for RPBE and Becke–Johnson damping for HSE06. The free adsorbate is in a box, at Γ. The DFT code's cutoffs are the middle of a smooth edge, and its single points have its search for lower electronic states. Its runs with the adsorbate are spin-polarised, with a free moment.", "slab": "The sheet has the bulk crystal's lattice, and one atom is held so that it can't drift. Its cell has 32 Se and 16 W, and one adsorbate on one side, which is 0.66 per nm².", "search": "The learned potential PET-MAD with D3 proposed poses from 80 starts and 24 further moves. DFT took a few steps in 21 trials, starting with 0 or 2 unpaired electrons, and went on to relax 5. The search was for the whole molecule, and didn't look for its reactions, whose products may lie much lower. Starts were put in contact, so a barrier may lie between the gas and a structure here.", "known_errors": "Against 9 measured energies of hydrocarbons, N₂ and CO on graphite or graphene, r²SCAN+rVV10 passed our check. It missed them by 0.01 eV on average (3% of their mean), and changes between like cases by 0.02 eV (7%). The other methods' errors in the energies were 6% in rev-vdW-DF2 and 6% in RPBE-D3. None of those adsorbates was a radical or a reactive fragment, so this case counts as unchecked. In 76 adsorptions of molecules on silicon and, less often, its oxide and nitride, mostly weak ones, the mean differences from our values corrected to CCSD(T) were 8% (0.05 eV) for r²SCAN+rVV10, 10% for rev-vdW-DF2, 12% for ωB97M-V, 15% for RPBE-D3 and 17% for HSE06-D3. In 70 random cases, two searches that were at least as thorough as this one differed by over 0.05 eV in five (by up to 1.2 eV, or about 50%), and in a sixth only one of them found a minimum with the molecule whole. So a lower structure is missed in a few per cent or more. In 25 cases, 1.3 to 2 times the area moved the energy by 0.02 eV on average (1%), and 0.19 at most. In 27 cases on nine crystalline faces, a slab half as thick again moved it by 0.01 eV on average (1%) and 0.08 at most, but on rutile TiO₂(110) the thickness moved it by up to 0.3 eV (12%).", "adsorption_energy_eV": {"r²SCAN+rVV10": -0.11, "rev-vdW-DF2": -0.09, "RPBE-D3": -0.1, "HSE06-D3": -0.12, "ωB97M-V": -0.11}, "agreement": "The 5 functionals agree on the sign. They span 0.03 eV, or 27% of r²SCAN+rVV10's value.", "in_r²SCAN+rVV10": {"geometry": {"about": "A bond here is a distance within 0.4 Å of the sum of two covalent radii, or 0.3 Å with H.", "binding": "No atom of it is within bonding distance of the surface, and it has no ordinary hydrogen bond.", "pair_that_comes_nearest_to_a_bond_ang": {"adsorbate O to surface Se": 3.59}, "height_of_its_lowest_O_over_the_outermost_Se_ang": 3.12, "its_most_changed_bonds_free_and_adsorbed_ang": {"O–O": [[1.205, 1.206]]}, "largest_move_in_the_slab_but_for_H_ang": {"Se": 0.0}, "shortest_distance_to_its_periodic_images_ang": 12.17}, "parts_of_the_energy_eV": {"straining_the_slab": 0.0, "straining_the_adsorbate": 0.0, "joining_the_two_in_those_shapes": -0.11}, "rVV10's_term_within_the_whole_eV": -0.08, "bader_charges_e": {"net_on_the_adsorbate's_atoms": -0.01}, "dipole_of_the_free_adsorbate_debye": 0.0, "shift_of_the_vacuum_level_on_adsorption_eV": -0.01, "moments_muB": {"free_adsorbate": 2.0, "clean_slab": 0.0, "slab_with_the_adsorbate": 2.0, "of_which_on_the_adsorbate_by_hirshfeld": 1.99}, "vibrations": {"about": "Harmonic and unscaled. The slab is fixed. Modes against the surface are rough, and those under 100 cm⁻¹ aren't listed.", "free_per_cm": [1627], "adsorbed_per_cm": [1619], "change_of_zero_point_energy_on_adsorption_eV": 0.01}, "structure": {"about": "In Å, from the slab's nearest atom, with z along the outward normal.", "cell_ang": [[13.2, 0.0, 0.0], [-6.6, 11.431, 0.0], [0.0, 0.0, 20.0]], "adsorbate": ["O 0.55 1.59 3.17", "O 1.59 0.98 3.12"], "nearest_atoms_of_the_slab": ["Se 0.00 0.00 0.00", "Se 1.65 2.86 0.00", "Se 3.30 0.00 0.00", "Se -1.65 2.86 0.00", "W 1.65 0.96 -1.66", "Se 1.65 -2.85 0.00", "Se 4.95 2.86 0.00", "Se -3.30 0.00 0.00", "Se 0.00 5.72 0.00", "W -1.65 0.96 -1.66"]}}, "orbital_levels_from_the_vacuum_eV": {"about": "A thin slab's edges differ from a thick crystal's, and may be those of either face. An empty level within 1.2 eV of the vacuum is left out.", "r²SCAN+rVV10": {"clean_slab_over_the_whole_zone": {"highest_filled": -5.35, "lowest_empty": -3.65}, "free_adsorbate": {"highest_filled": -7.38, "lowest_empty": -3.94}, "clean_slab_on_the_mesh": {"highest_filled": -5.4, "lowest_empty": -3.58}, "with_the_adsorbate_on_the_mesh": {"highest_filled": -5.39, "lowest_empty": -4.08, "shares_of_those_on_the_adsorbate": [0.0, 0.97]}}, "HSE06": {"clean_slab_over_the_whole_zone": {"highest_filled": -5.48, "lowest_empty": -3.44}, "free_adsorbate": {"highest_filled": -8.58, "lowest_empty": -3.29}, "clean_slab_on_the_mesh": {"highest_filled": -5.54, "lowest_empty": -3.36}, "with_the_adsorbate_on_the_mesh": {"highest_filled": -5.53, "lowest_empty": -3.41, "shares_of_those_on_the_adsorbate": [0.0, 0.88]}}}, "runs_below": "They are those on the slab with its adsorbate, and any that ran out of memory. The references' had like inputs, and are left out with their warnings. The first steps were stopped after six on purpose, which the DFT code can call a failure.", "run_times": ["search for poses with the learned potential PET-MAD-S 1.6.0 and D3 (50 atoms): 351 s on 16 vCPUs (AMD EPYC).", "r²SCAN+rVV10 first steps from several poses in the DFT code, 5 runs (50 atoms): 864 to 1,107 s each on 8 vCPUs (AMD EPYC).", "r²SCAN+rVV10 relaxation, 4 runs (50 atoms): 104 to 691 s each on 8 vCPUs (AMD EPYC).", "r²SCAN+rVV10 forces at displaced structures, for vibrations, in the DFT code (50 atoms): 1,361 s on 8 vCPUs (AMD EPYC).", "r²SCAN+rVV10 single point, 2 runs (50 atoms): 782 to 936 s each on 8 vCPUs (AMD EPYC).", "rev-vdW-DF2 and RPBE single points (50 atoms): 981 s on 8 vCPUs (AMD EPYC).", "HSE06 single point (50 atoms): 49 s on one H200.", "ωB97M-V single point (50 atoms): 163 s on one H200."]}